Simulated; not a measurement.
{"formula": "Bi2Sn3Te2S4", "space_group": "R-3m", "property": "Seebeck coefficient against doping and temperature", "of": {"carriers": "holes"}, "method": {"name": "Boltzmann equation at a constant relaxation time, on HSE06's bands with spin–orbit coupling, as our own script fitted them to its levels and r²SCAN's", "program": "The DFT code and BoltzTraP2 26.3.1", "known_error": "In our tests on five undoped semimetals at 300 K, it had the wrong sign in two, and missed the measured coefficients by 8 to 79 μV/K, while it gave another, Fe₂VAl, a false gap of about 1 eV. In later tests with the DFT code on ScAs and WSi₂, whose bands overlap by over 1 eV, it had the right signs, and missed their small coefficients by up to 7 μV/K. In our tests on 16 doped crystals with gaps under 1 eV in r²SCAN, it missed 66 measured coefficients by 20 μV/K in the median, and nine in ten by under 70. Our checks add no k-points between the lines that a note describes, so a value can occasionally be off by several times what they show, above all where many bands cross near an edge, as in a supercell."}, "notes": ["Each mass is that of one parabolic band with as many holes and the same conductivity or Seebeck coefficient. Those are of the holes alone, and count the undoped crystal's own among them.", "The values without an axis are for grains of all orientations side by side.", "While one sign of carrier conducts, the coefficient depends on how the relaxation time changes with energy, and not on its length. The second set of values has scattering in proportion to the density of states, which in doped crystals missed measurements by more, nearly always falling short, and sometimes had the wrong sign.", "The highest power factor is sought among the dopings of 10¹⁷ to 10²¹ per cm³ that give the coefficient the carriers' own sign, and leave the Fermi level within 0.5 eV of the gap.", "Doping only moves the Fermi level in the static crystal's bands, which is crude at 10²¹ per cm³. Phonon drag and polarons are left out, and whether the crystal can be so doped or so heated isn't calculated.", "The remaining notes are on the crystal's structure and ground state.", "Without spin–orbit coupling, the gap in r²SCAN+rVV10 of a compound of Pb, Bi or Po can be far wider than the real one, as it is in PbTe and Bi₂Te₃."], "caution": "Some of these results are doubtful; see the notes after them.", "values": {"net_doping_per_cm3": [1e+18, 1e+19, 1e+20, 1e+21], "seebeck_coefficient_microvolt_per_K": {"300 K": [270, 300, 142, 25], "600 K": [34, 192, 211, 56], "900 K": [15, 65, 216, 83]}, "seebeck_coefficient_with_scattering_by_density_of_states_microvolt_per_K": {"300 K": [-207, 154, 66, 30], "600 K": [-119, -128, 72, 45], "900 K": [-88, -93, -38, 52]}, "seebeck_coefficient_by_axis_microvolt_per_K": {"a": {"300 K": [224, 310, 155, 37], "600 K": [-10, 163, 228, 69], "900 K": [-15, 35, 225, 94]}, "c": {"300 K": [343, 287, 123, -35], "600 K": [175, 259, 176, -8], "900 K": [147, 178, 194, null]}}, "conductivity_over_relaxation_time_1e18_per_ohm_m_s": {"300 K": [0.16, 0.99, 8.5, 46], "600 K": [1.2, 1.3, 7.0, 44], "900 K": [3.0, 3.0, 6.4, 41]}, "conductivity_over_relaxation_time_by_axis_1e18_per_ohm_m_s": {"a": {"300 K": [0.15, 0.84, 7.7, 57], "600 K": [1.3, 1.4, 6.9, 55], "900 K": [3.7, 3.6, 7.0, 52]}, "c": {"300 K": [0.19, 1.3, 10, 24], "600 K": [0.82, 1.2, 7.0, 22], "900 K": [1.7, 1.9, 5.3, 21]}}, "undoped_seebeck_coefficient_microvolt_per_K": {"300 K": -3, "600 K": 13, "900 K": 9}, "undoped_seebeck_coefficient_with_scattering_by_density_of_states_microvolt_per_K": {"300 K": -206, "600 K": -116, "900 K": -87}, "undoped_seebeck_coefficient_by_axis_microvolt_per_K": {"a": {"300 K": -62, "600 K": -30, "900 K": -20}, "c": {"300 K": 131, "600 K": 159, "900 K": 143}}, "undoped_conductivity_over_relaxation_time_1e18_per_ohm_m_s": {"300 K": 0.14, "600 K": 1.2, "900 K": 3.0}, "undoped_conductivity_over_relaxation_time_by_axis_1e18_per_ohm_m_s": {"a": {"300 K": 0.15, "600 K": 1.4, "900 K": 3.7}, "c": {"300 K": 0.13, "600 K": 0.8, "900 K": 1.6}}, "undoped_carriers_of_each_sign_per_cm3": {"300 K": 4.8e+17, "600 K": 5.5e+18, "900 K": 1.8e+19}, "fermi_level_below_the_valence_band_top_eV": {"300 K": [-0.08, -0.02, 0.06, 0.24], "600 K": [-0.14, -0.1, 0.02, 0.23], "900 K": [-0.18, -0.16, -0.04, 0.22]}, "conductivity_mass_in_electron_masses": {"300 K": [0.28, 0.29, 0.33, 0.61], "600 K": [0.38, 0.38, 0.41, 0.64], "900 K": [0.47, 0.47, 0.49, 0.68]}, "seebeck_mass_in_electron_masses": {"300 K": [1.0, 1.1, 1.2, 0.83], "600 K": [1.2, 1.2, 1.2, 0.95], "900 K": [1.1, 1.1, 1.1, 0.97]}, "highest_power_factor_over_relaxation_time_1e10_W_per_m_K2_s": {"300 K": 17, "600 K": 34, "900 K": 44}, "doping_at_that_power_factor_per_cm3": {"300 K": 1e+20, "600 K": 2e+20, "900 K": 3e+20}, "seebeck_coefficient_at_that_power_factor_microvolt_per_K": {"300 K": 127, "600 K": 165, "900 K": 162}, "gap_of_these_bands_eV": 0.12}, "structure": {"cell": {"a": 4.175, "c": 60.435}, "sites": [["Bi", "6c", 0, 0, 0.4437], ["Sn", "3a", 0, 0, 0], ["Sn", "6c", 0, 0, 0.2792], ["Te", "6c", 0, 0, 0.193], ["S", "6c", 0, 0, 0.0806], ["S", "6c", 0, 0, 0.3603]], "relaxed_in": "r²SCAN+rVV10", "starting_structure": "a calculated one, made by putting other elements into a structure from the Materials Project or the Crystallography Open Database and relaxing it with the learned potential PET-OMat"}, "ground_state": {"method": "r²SCAN+rVV10", "program": "dft", "energy_above_hull_meV_per_atom": 55, "magnetic_order": "none"}, "notes_on_the_results": {"notes": ["The bands are r²SCAN's, corrected by a fit to HSE06's own levels at 34 k-points. Near the edges the fit misses a point that is left out of it by about 6 meV, on average.", "The bands have a gap of 0.12 eV, against a gap of 0.03 eV in r²SCAN with spin–orbit coupling. A narrow gap or an overlap can change much with the method, and these results with it. HSE06 was made self-consistent on a thin k-mesh, which can widen a narrow gap by about 0.05 eV.", "The sums count the calculated bands' states within 1.2 eV of the band edges, with BoltzTraP2's limit on the Fermi function's argument (fd._FD_XMAX) set to 60. For the second set, our script finds the mean squared velocity at each energy in bins of 0.005 meV, on up to eight randomly shifted k-meshes.", "BoltzTraP2 interpolated the bands from 1,367 k-points that symmetry leaves distinct, and misses further points near the edges by about 1 meV. The crystal's lattice planes lie up to 20.1 Å apart, so each k-point near a band edge was put on a line of 16 across the zone, at right angles to those planes. As a check, the sums were repeated with lines of half as many, and with a Fourier series that is smoother from one line to the next, and on a coarser mesh of the interpolated bands, each time with other random shifts. That changes the given tables of Seebeck coefficients and conductivities by 2% or less, with a coefficient's size taken as at least 86 μV/K and at most 500. Any that it changes by over 5%, or doesn't give, is null, as is an axis's coefficient wherever its conductivity is. So is any mass or power factor that rests on one, or itself changes by over 10%, or whose best doping isn't settled.", "The undoped crystal's own electrons and holes change the coefficient by 10 μV/K or more up to 10¹⁸ per cm³ at 300 K, up to 10¹⁹ at 600 K and up to 10²⁰ at 900 K, and the second set's often at heavier doping and lower temperature too. Those values hang on the gap, and on giving electrons and holes the same relaxation time.", "The undoped values hang on the gap, and the coefficient above all on the assumption that electrons and holes have the same relaxation time. At 600 and 900 K the two sets disagree even in its sign, so the bands alone don't settle it."]}, "run_times": {"this_property": ["r²SCAN single point, 2 runs (11 atoms): 8 s (49 k-points) and 14 s (169 k-points) on 4 vCPUs (AMD EPYC).", "r²SCAN single point with band energies (11 atoms, 100 k-points, bands at 56 k-points): 8 s on 16 vCPUs (AMD EPYC).", "r²SCAN single point with band energies, 2 runs (11 atoms, 100 k-points): 9 s (bands at 3 k-points) and 11 s (bands at 24 k-points) on 4 vCPUs (AMD EPYC).", "r²SCAN+SOC single point with band energies, 17 runs (11 atoms, 100 k-points): from 8 s (bands at 3 k-points) to 71 s (bands at 108 k-points) on 16 vCPUs, summing to 9.8 min.", "Gaussian-process model of a hybrid's correction to the bands, 3 runs: 1 s each on 4 vCPUs (Intel Xeon), summing to 3 s.", "HSE06+SOC single point with band energies, 2 runs (11 atoms, 16 k-points, light settings): 2.2 min (bands at 12 k-points) and 3.7 min (bands at 18 k-points) on 16 vCPUs.", "BoltzTraP2, band interpolation and Boltzmann transport, 4 runs (11 atoms, 8 bands): from 38 s (691 irreducible k-points) to 73 s (1,367 irreducible k-points) on 4 vCPUs (AMD EPYC), summing to 3.9 min.", "Together these used 4.5 vCPU-hours."]}}